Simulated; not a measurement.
{"molecule": "Sb(SiMe3)2", "what": "The cross section and rate for the ionisation of bis(trimethylsilyl)antimony by electrons, with its polarisability, in the gas", "formula": "C6H18SbSi2", "ligands": {"SiMe3": "trimethylsilyl"}, "about": "Each species is calculated as one molecule in vacuum, in its lowest form found. Molecules are chosen to fill series, and some have never been made.", "series": ["The ions of M(SiMe3)2, in the gas", "The ions of SbX2, in the gas", "The ions of Sb(SiMe3)ₙ, in the gas"], "method": {"structure": "The lowest form found of the neutral, a doublet, from starts that the learned potential OrbMol-v2 proposed. It was relaxed in ωB97X-D3(BJ), in PySCF.", "cross_section": "The binary-encounter-Bethe (BEB) model of Kim and Rudd (Phys. Rev. A 50, 3954), a formula with no fitted constant, on the binding and kinetic energies of Hartree–Fock orbitals from PySCF 2.15.1. Those are in def2-TZVP. The level with the largest share (94%) of the orbital that ωB97X-D3(BJ)'s ion lacks is moved to ωB97M-V's vertical ionisation energy, as is any that lies above that, and the others keep Hartree–Fock's energies, which are often too deep. The rates depend strongly on those levels, so they're rougher than the peak. It's the total over all the ions that a collision gives, but leaves out excitation followed by autoionisation. Orbitals of like energies are listed together. Atoms beyond Ne have that basis uncontracted, and SBKJC core potentials, after Huo and Kim (Chem. Phys. Lett. 319, 576). Ionisation from those cores is left out.", "on_G₀W₀'s_levels": "The same sum, on ωB97X-D3(BJ)'s orbitals in that basis, with their binding energies from PySCF's G₀W₀ (density-fitted, by analytic continuation), and with no level moved. Each estimates a band of the photoelectron spectrum, without spin–orbit coupling, though beyond about 20 eV a real band often breaks up into satellites. Levels that DFT puts deeper than 40 eV only keep DFT's energies, and are marked so. A level's make-up is Löwdin's, in the free atoms' orbitals. Each spin has levels of its own, which only roughly stand for the ion's multiplets.", "dipole_and_polarisability": "ωB97M-V without its VV10 term, in PySCF, with all electrons in x2c-TZVPPall and diffuse functions. The polarisability is the electronic part alone, from the dipole in small static fields."}, "checks_against_measurements": ["On 13 measured peak cross sections of main-group molecules (etchants, CO2 and halides of Si, Ga, Ge and Sn), BEB on Hartree–Fock's levels is off by a mean of 1.54 Å² (20.6%), and it misses the limits that were set beforehand (20% in values, 50% in their differences, and 85% of those with the right sign). Its mean signed error is -9.8%, and its largest is 3.71 Å². Its differences between related molecules are 38% off, and 10 of the 11 that are clearly not zero have the right sign. On those 13, BEB on G₀W₀'s levels is off by 22.7%, and misses the limits too. On 7 more (alcohols, oxides of nitrogen and C2H2), which are too few to judge, the two are off by 12.5% and 20.6%, or 16.1% and 19.5% with a rough value for SiMe4.", "The rates, and the cross sections away from the peak, aren't checked.", "On 240 measured photoelectron bands up to 20 eV, of 50 small closed-shell molecules with no metal (matched in order), G₀W₀ is off by a mean of 0.24 eV (1.6%) and at most 1.0 eV, which passes the limit of 3% that was set beforehand. On 58 measured first bands of closed shells, many with heavy atoms, G₀W₀ is off by a mean of 0.15 eV (1.3%) and at most 0.5 eV, which passes the limit of 3% that was set beforehand. Radicals' aren't checked.", "On 16 measured polarisabilities (of hydrides, halides, three metallocenes and OsO4), ωB97M-V is off by a mean of 0.31 Å³ (3.6%), which passes the limit of 6% that was set beforehand, as do its trends. It had no case like this one, so this counts as unchecked."], "doubts": ["Some of these results are doubtful; see the notes after them."], "vertical_ionisation_energy_eV": {"ωB97M-V": 7.41, "PBE0-D3(BJ)": 7.39, "r²SCAN-D4": 7.43, "B2GP-PLYP-D3(BJ)": 7.45, "CCSD(T)": 7.46}, "Hartree–Fock_orbitals_[binding_eV,kinetic_eV,electrons]": [[8.3, 11.6, 1, "moved to the ionisation energy"], [8.3, 13.3, 1], [8.6, 13.7, 1], [9.3, 17.5, 2], [11.8, 28.0, 7], [12.0, 27.2, 1], [14.5, 26.4, 8], [14.7, 23.3, 2], [14.8, 25.4, 3], [15.2, 23.8, 7], [15.6, 22.6, 4], [16.2, 20.3, 2], [17.0, 18.8, 2], [18.9, 11.3, 1], [20.0, 9.5, 1], [25.1, 33.0, 8], [26.4, 28.0, 4], [304.9, 435.9, 12]], "BEB_cross_section_Å²": {"8 eV": 0.136, "10 eV": 1.26, "12 eV": 2.73, "15 eV": 5.68, "20 eV": 12.6, "30 eV": 21.8, "50 eV": 28.3, "70 eV": 29.0, "100 eV": 27.4, "200 eV": 20.8, "500 eV": 11.8, "1000 eV": 7.06}, "its_peak": {"eV": 65, "Å²": 29.1}, "BEB_rate_coefficient_for_Maxwellian_electrons_m³_per_s": {"kT = 2 eV": {"value": 1.5e-15, "with_the_methods'_highest_and_lowest_ionisation_energies": [1.5e-15, 1.5e-15]}, "kT = 3 eV": {"value": 9.3e-15, "with_the_methods'_highest_and_lowest_ionisation_energies": [9.2e-15, 9.3e-15]}, "kT = 5 eV": {"value": 4.9e-14, "with_the_methods'_highest_and_lowest_ionisation_energies": [4.9e-14, 4.9e-14]}, "kT = 10 eV": {"value": 2.3e-13, "with_the_methods'_highest_and_lowest_ionisation_energies": [2.3e-13, 2.3e-13]}}, "on_G₀W₀'s_levels": {"G₀W₀_levels_[binding_eV,kinetic_eV,electrons,make-up]": [[7.7, 12.3, 1, "90% Sb 5p"], [8.1, 14.3, 1, "63% Sb 5p"], [8.4, 14.7, 1, "62% Sb 5p"], [8.8, 18.4, 1, "42% Sb 5p, 29% Si 3p"], [9.0, 18.4, 1, "43% Sb 5p, 28% Si 3p"], [10.9, 28.5, 7, "67% C 2p"], [11.1, 27.6, 1, "65% C 2p"], [13.6, 27.1, 8, "58% C 2p, 38% H 1s"], [13.8, 25.8, 4, "59% C 2p, 37% H 1s"], [14.0, 23.0, 2, "52% C 2p, 30% H 1s"], [14.3, 24.1, 6, "58% C 2p, 34% H 1s"], [14.6, 22.7, 4, "56% C 2p, 32% H 1s"], [14.9, 20.2, 2, "55% C 2p"], [15.5, 19.1, 2, "51% C 2p, 28% Si 3s"], [16.9, 10.9, 1, "43% Sb 5s"], [17.3, 10.0, 1, "53% Sb 5s"], [22.0, 33.9, 8, "51% C 2s, 37% H 1s"], [22.9, 27.8, 4, "48% C 2s, 32% H 1s"], [279.0, 435.5, 12, "99% C 1s", "DFT's"]], "BEB_cross_section_Å²": {"8 eV": 0.0575, "10 eV": 1.32, "12 eV": 3.23, "15 eV": 7.07, "20 eV": 15.1, "30 eV": 25.3, "50 eV": 32.0, "70 eV": 32.5, "100 eV": 30.5, "200 eV": 22.9, "500 eV": 12.9, "1000 eV": 7.69}, "its_peak": {"eV": 62, "Å²": 32.6}, "BEB_rate_coefficient_for_Maxwellian_electrons_m³_per_s": {"kT = 2 eV": 1.7e-15, "kT = 3 eV": 1.1e-14, "kT = 5 eV": 5.8e-14, "kT = 10 eV": 2.6e-13}, "agreement": "Its first level, at 7.71 eV, is 3% above ωB97M-V's vertical ionisation energy without its spin–orbit shift. Its peak is 12% above that on Hartree–Fock's levels, and its rate at kT = 3 eV is 17% above theirs."}, "in_ωB97M-V": {"dipole_moment_D": 1.47, "mean_polarisability_Å³": 26.7}, "atoms_in_ωB97X-D3(BJ)_Å": "Sb 0.000 0.000 0.000; C -2.103 -1.115 -2.734; Si -1.450 -1.763 -1.098; C -0.544 -3.383 -1.378; C -2.900 -2.082 0.049; H -2.674 -0.184 -2.586; H -2.776 -1.857 -3.196; H -1.289 -0.903 -3.443; H 0.278 -3.276 -2.101; H -0.122 -3.770 -0.437; H -1.244 -4.139 -1.772; H -2.559 -2.475 1.019; H -3.463 -1.155 0.240; H -3.593 -2.818 -0.393; C 3.186 1.069 -1.206; Si 2.062 -0.419 -1.411; C 2.958 -1.944 -0.785; C 1.668 -0.622 -3.235; H 4.124 0.931 -1.770; H 3.444 1.226 -0.146; H 2.700 1.987 -1.572; H 3.885 -2.104 -1.362; H 3.235 -1.828 0.275; H 2.339 -2.848 -0.876; H 1.067 -1.523 -3.428; H 1.113 0.247 -3.620; H 2.604 -0.710 -3.811", "notes_on_the_results": {"doubts": ["In the reference determinant of B2GP-PLYP-D3(BJ), Sb(SiMe3)2⁺ at the neutral's structure is a mixture of spins (⟨S²⟩ is 0.44, against 0.00 for a pure singlet), which makes B2GP-PLYP-D3(BJ) less sure."]}, "run_times": ["ωB97X-D3(BJ) relaxations of a neutral species, with its vibrations, and its single points in four functionals and with spin–orbit coupling, and its ions at that structure, its Hartree–Fock orbitals and its dipole in small fields, in PySCF (27 atoms): 1,590 s on 16 vCPUs (AMD EPYC).", "ωB97X-D3(BJ) single points of a neutral and its cation, with the neutral's Hartree–Fock orbitals and G0W0 levels, in PySCF (27 atoms): 409 s on 16 vCPUs (Intel Xeon)."]}